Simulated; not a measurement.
{"film": "amorphous In–Ga–Zn oxide (In:Ga:Zn = 3:2:1)", "defect": "a proton", "series": "Protons in whole cells of amorphous In–Ga–Zn oxides, from film to film", "method": "Plane-wave PAW DFT in our DFT code, at the one k-point (¼, ¼, ¼) and at the film's own fixed lattice. r²SCAN found the structures, with the middle of a smooth cutoff at 330 eV in the searches and then at 540 eV. HSE06, DD-PBE0 and HISS are single points at those structures, at 510 eV. DD-PBE0 has 1/ε∞ = 0.267 of exact exchange, by the film's calculated ε∞, and HISS is a double range-separated hybrid. An even number of electrons was relaxed without spin, and then tested for a lower magnetic state in r²SCAN, but not in the hybrids. \"HSE06, relaxed\" has each structure converged again in HSE06. The search alone was at the k-point (½, ½, ½). A site is named by the metals about its O in the perfect film. The proton was relaxed from three starts on every O, and from more on the lower ones, with no anneal of the film. The hydride was relaxed in holes throughout the cell, and again about the lowest. A minimum or a hop wasn't kept if its atoms that move over 0.5 Å are 20 or more, and form a chain across the cell, and so join their own images. A glass can relax for good when it's disturbed. So at low or limiting minima the defect was undone and the film relaxed, and any gain of over 0.05 eV was added back there, and at each minimum that is nearer to that film than to the first. That test can miss a gain, so a low site may still owe some of its depth to one. It can also find a gain that a form hadn't taken, which puts that form too high. At −1, H was also searched throughout the cell as a hydroxyl beside two electrons that metals trap, mostly by drawing two metals together as the O between them made way. That search was at (¼, ¼, ¼), and passed over any form whose undoing left the glass itself lower. Each such form has its own correction for images. It had no hops, so how fast it arises is unknown. Hops between those minima were then tried in rounds, the likeliest to carry the flow first, by nudged elastic bands or from guessed saddles, and each saddle was converged and relaxed down both sides. It gets the lesser of their gains, and lies no lower than either. A converged elastic band also joins its own ends, at its top, and a low one that failed to was run longer, with twice the images. A band can step over a narrow saddle or a gain, or pass through a minimum or a hop that spans the cell, and so may join its ends too low. The search paired only minima whose O lie within 3.5 Å in the perfect film, and tried at most two hops between two O. But the film can shift two O together, so a last stage also allowed pairs whose O lie further apart, and any hop that was guessed to be low. It tried those that were likely to lower the way across, in up to six rounds. The long-range barrier is the top of the lowest way that was found from a site to its own periodic image, over the cell's lowest site, without the zero-point energy. The diffusivity D is that of one defect in equilibrium on the whole periodic network, as the mean of three axes. The search aims at the lowest way in any direction, so D is often that of one channel, which repeats from cell to cell. Rates are from harmonic transition-state theory with quantum modes and no thermal expansion, times Skodje and Truhlar's tunnelling factor for a parabolic barrier. A prefactor is one saddle's rate divided by exp(−barrier/kT), so it includes the zero-point energy, which the barrier leaves out. Every method's rate has r²SCAN's prefactor, in which any other mode within 15 cm⁻¹ of zero counts as 15. The modes are the whole cell's, at the search's settings. A site's share of the time includes its vibrations' free energy, and a rate from the lowest site counts only for that site's share. Only the sites and saddles that matter most were converged at 540 eV, and have their own hybrids and modes. The rest keep the search's energies, moved as those moved on average, though a hybrid can reorder them by a few tenths of an eV. A linear fit of ours, of the hybrids' energies to interatomic distances, then picked any further minima of charge +1 that a hybrid might put under the lowest, and up to three of those were converged too. One was passed over if it lay in another relaxed film, or if its own or a neighbour's undoing showed a gain in r²SCAN, or by that fit one of over half its depth in a hybrid. No value is the fit's. It also picked saddles to converge, where their assumed heights made a hybrid's way across seem too low or too high. A step's free energy is never taken as lower than that of either end. Where unconverged minima more than halved D in that way, the weightiest were converged too. A missed hop would make D too low, and a missed deeper site too high. A real film also has rarer and deeper sites than one cell, and other defects that trap, so fewer defects should move more slowly there. A formation energy has the Fermi level at the same method's conduction edge, with the atoms at rest, counts O from ½O₂ and H from ½H₂, and has Kumagai and Oba's correction for a charge's images, as the mean over the cell's converged structures at that charge. The level is the Fermi level at which the lowest forms that were found at the two charges tie, wherever they lie in the cell. It's counted from that edge, so one in the gap is negative. D at the edge is for the Fermi level at the conduction edge, if the proton freely becomes the cell's lowest hydride or, where that was searched, its lowest hydroxyl beside two trapped electrons, which are assumed not to move. It counts H's own three modes in each. A hydride can in fact hop, which may raise it by several decades where the (+1/−1) level is in the gap, while a lower form at −1 would lower it. In, Ga and Zn count as bonded to O within 2.65, 2.35 and 2.5 Å, and to H within 2.45, 2.2 and 2.25. A bond to O is broken or made if it passes that by 0.15 Å on both sides.", "film's_making": "The film is modelled by 8 cubic, periodic and stoichiometric cells of 174 atoms, with no surface and no hydrogen of their own. A learned potential cooled each from a melt, at 10 K/ps from 1,900 to 700 K, at no pressure. r²SCAN relaxed the cells to zero pressure, though a cube keeps a shear stress of about 1 GPa, and aged them: it put a vacancy (neutral, and +2) or a proton at each O, or a hydride beside each metal atom, relaxed, undid that and relaxed again, and kept any form that was over 0.04 eV lower with no O–O or metal–metal bond. A wider search can still find lower ones. A sputtered or ALD film isn't made so, and its structure may differ.", "known_errors": "In six cells of different compositions, r²SCAN's search went on with more starts at every O and about 70% more hops, but within its limits on which minima it pairs. That moved the barrier by at most 0.04 eV (3%), and D at 300 °C by at most 0.4 of a decade. An anneal by a learned potential, of 32 ps at up to 900 K, then led to a deeper site in two, by 0.12 and 0.18 eV (9 and 15% of the barrier, and about a decade in D), or in all six, by up to 0.5, if changes that span the cell count. In 14 cells the lowest site and the two weightiest saddles were converged again in a cell eight times as large, in r²SCAN at the lower cutoff and with no new search. The heights of 27 saddles moved by 0.12 eV (root mean square; 9% of the mean barrier), and by up to 0.3, while 1 didn't converge. None of those cells was of lowered density. Some of a site's depth in a hybrid may be a gain of the film's that r²SCAN lacks. The remaining tests were of single hops in such films. At the full cutoff and with opposite finite differences, 12 hops' r²SCAN prefactors moved by 0.08 of a decade (root mean square; 20%), but the harmonic approximation itself wasn't tested. At the same structures, 31 r²SCAN barriers differed in VASP by 0.05 eV (root mean square; 6%). Against the RPA at the same structures, 36 barriers of defects with H were on average 12% lower in r²SCAN, and 7 to 8% in HSE06 and DD-PBE0, while HISS's scattered by 12%. For 24 of bare vacancies, the root mean square difference was 5% in HSE06 and DD-PBE0, 10% in r²SCAN and 14% in HISS.", "lab_check": "For H⁺ in crystalline In₂O₃, HSE06's diffusivity at 450 °C was 6 times the measured one, within our bar of 30 times, but its activation energy was 44% (0.21 eV) too high, which misses our bar of 25%. In amorphous InGaZnO₄, HSE06's diffusivity (a geometric mean of eight cells) was off from four measured ones by a factor of 12 (from the logarithms' root mean square), within the bar of 30, being about 12 times too low at 100 °C and 19 times too high at 400. Its activation energy was 54% (0.44 eV) over the slope through those four, which misses the bar of 25%, and the other methods' were 46 to 68% over. The search was widened after the first comparison, in which HSE06 had a factor of 14 and 61%. The four are from one study, by way of a later paper's figure, of films rich in H whose ratio we took to be 1:1:1, and don't lie on one line: deuterium's slope up to 200 °C is 0.89 eV, and H's from 300 °C is 1.29. In crystalline ZnO, where we set no bar as measured slopes disagree, HSE06's diffusivity at 300 °C was about 85 times two measured ones, which traps may lower. Models of films' anneals and transistors' drift that were built on like calculations have missed their tests against measurements.", "cell": {"name": "cell 4", "atoms": "In36 Ga24 Zn12 O102", "side_Å": 13.03, "film's_density_g/cm³": 6.15, "defects_per_cm³": "5e+20"}, "search": "456 relaxations and 431 tried hops (26 of them in the last stage) gave 410 minima and 324 saddles that were kept. Of those, 8 sites and 15 tops were converged at 540 eV and kept, which in r²SCAN at 300 °C have 90% of the defect's time and 54% of the resistance. The main ones are given.", "lowest_sites": [{"site": "O 119 (InZn2)", "hydrogen": [{"nearest_O_Å": 1.019, "next_O_Å": 1.55, "between_those_O_Å": 2.53, "nearest_O's_metals": "Zn at 1.98 Å (4 O), In at 2.11 Å (6 O), Zn at 2.26 Å (6 O)", "Bader_charge_e": 0.64}], "film's_change": {"furthest_move": "Zn by 1.56 Å", "move_over_0.5_Å": "3 Zn, 2 O and 1 Ga", "bonds_broken": "2 In–O, 1 Ga–O and 4 Zn–O", "bonds_made": "2 Ga–O and 3 Zn–O"}, "over_the_lowest_eV": {"r²SCAN": 0.0, "HSE06": 0.0, "DD-PBE0": 0.0, "HISS": 0.0, "HSE06, relaxed": 0.0}, "share_of_the_defect's_time_in_r²SCAN": {"100 °C": "35%", "400 °C": "14%"}}, {"site": "O 91 (In3)", "hydrogen": [{"nearest_O_Å": 1.019, "next_O_Å": 1.57, "between_those_O_Å": 2.58, "nearest_O's_metals": "In at 2.10 Å (5 O), In at 2.13 Å (6 O), In at 2.27 Å (6 O)", "Bader_charge_e": 0.62}], "film's_change": {"furthest_move": "O by 0.33 Å"}, "over_the_lowest_eV": {"r²SCAN": 0.07, "HSE06": 0.16, "DD-PBE0": 0.18, "HISS": 0.29, "HSE06, relaxed": 0.16}, "share_of_the_defect's_time_in_r²SCAN": {"100 °C": "15%", "400 °C": "12%"}}, {"site": "O 106 (InGaZn)", "hydrogen": [{"nearest_O_Å": 0.991, "next_O_Å": 1.8, "between_those_O_Å": 2.75, "nearest_O's_metals": "Ga at 1.95 Å (4 O), Zn at 1.97 Å (4 O), In at 2.62 Å (6 O)", "Bader_charge_e": 0.61}], "film's_change": {"furthest_move": "Zn by 1.41 Å", "move_over_0.5_Å": "2 Zn and 1 O", "bonds_broken": "1 In–O, 1 Ga–O and 3 Zn–O", "bonds_made": "1 Ga–O and 2 Zn–O"}, "over_the_lowest_eV": {"r²SCAN": 0.12, "HSE06": 0.24, "DD-PBE0": 0.26, "HISS": 0.43}, "share_of_the_defect's_time_in_r²SCAN": {"100 °C": "15%", "400 °C": "32%"}, "notes": ["Converging it again in HSE06 moved an atom by 0.9 Å, to another structure, so that has no value."]}], "lowest_way_across_in_r²SCAN": {"steps": 29, "sites": "O 91 (In3), O 122 (In3Ga), O 150 (InGa2), O 80 (In2Ga), O 88 (In2Ga), O 143 (Ga2Zn2), O 157 (In2Ga), O 106 (InGaZn), O 119 (InZn2), O 117 (In3Zn), O 75 (In3), O 91 (In3)"}, "limiting_steps": [{"step": "the proton turns on its O", "top": "a saddle", "sites": ["In3"], "H_moves_Å": 2.47, "film's_change": {"furthest_move": "O by 0.49 Å"}, "hydrogen": [{"nearest_O_Å": 0.96, "next_O_Å": 2.35, "between_those_O_Å": 2.98, "nearest_O's_metals": "In at 2.10 Å (6 O), In at 2.12 Å (6 O)", "Bader_charge_e": 0.54}], "atoms_within_3.5_Å_of_the_moving_H_xyz": "H 0.00 0.00 0.00; O -0.60 0.02 -0.75; In 0.24 -1.27 1.88; In 0.61 1.49 -1.67; O 1.60 -1.69 0.31; O -0.03 2.61 0.06; O 2.43 0.60 -0.85; O -1.29 0.19 2.31; In -1.82 -1.69 -0.96; O 1.33 0.52 2.25; O -1.13 -2.52 0.80; In 0.41 2.38 2.09; Ga 3.24 -0.93 -0.07; O -3.05 1.60 -0.01", "imaginary_wavenumber_cm⁻¹": 639, "over_the_lowest_site_eV": {"r²SCAN": 1.19, "HSE06": 1.23, "DD-PBE0": 1.24, "HISS": 1.29, "HSE06, relaxed": 1.21}, "prefactor_from_r²SCAN's_lowest_site_THz": {"100 °C": 48.0, "200 °C": 50.0, "300 °C": 54.0, "400 °C": 58.0}, "share_of_the_network's_resistance_in_r²SCAN": {"100 °C": "46%", "400 °C": "17%"}, "sets_the_barrier_in": ["r²SCAN"]}, {"step": "the proton moves to another O, with its O–H bond whole at the top", "top": "a saddle", "sites": ["InGaZn", "InGa2"], "H_moves_Å": 2.26, "film's_change": {"furthest_move": "O by 0.54 Å", "move_over_0.5_Å": "1 O", "bonds_made": "1 Ga–O"}, "hydrogen": [{"nearest_O_Å": 1.021, "next_O_Å": 1.61, "between_those_O_Å": 2.49, "nearest_O's_metals": "Ga at 1.85 Å (4 O), In at 2.11 Å (5 O)", "Bader_charge_e": 0.61}], "atoms_within_3.5_Å_of_the_moving_H_xyz": "H 0.00 0.00 0.00; O -0.03 -0.98 0.28; O 0.26 0.92 -1.30; Ga 1.38 -1.28 -0.87; In -2.03 -1.17 -0.36; O -2.46 0.24 1.23; Zn -1.05 2.27 -1.20; O 2.78 -0.21 -0.31; Zn 1.01 1.41 2.42; In 2.18 1.71 -1.16; O 1.75 2.33 0.83; O 1.81 -0.35 2.61; O 0.91 -1.66 -2.59", "imaginary_wavenumber_cm⁻¹": 135, "over_the_lowest_site_eV": {"r²SCAN": 1.23, "HSE06": 1.36, "DD-PBE0": 1.38, "HISS": 1.6, "HSE06, relaxed": 1.37}, "prefactor_from_r²SCAN's_lowest_site_THz": {"100 °C": 49.0, "200 °C": 39.0, "300 °C": 35.0, "400 °C": 33.0}, "share_of_the_network's_resistance_in_r²SCAN": {"100 °C": "14%", "400 °C": "10%"}}, {"step": "the proton turns on its O", "top": "a saddle", "sites": ["InZn2"], "H_moves_Å": 3.04, "film's_change": {"furthest_move": "O by 1.30 Å", "move_over_0.5_Å": "2 O", "bonds_broken": "1 In–O and 1 Zn–O"}, "hydrogen": [{"nearest_O_Å": 0.962, "next_O_Å": 2.31, "between_those_O_Å": 2.9, "nearest_O's_metals": "Zn at 2.06 Å (6 O), In at 2.08 Å (6 O)", "Bader_charge_e": 0.55}], "atoms_within_3.5_Å_of_the_moving_H_xyz": "H 0.00 0.00 0.00; O -0.89 -0.37 0.02; Zn 1.19 1.82 -0.75; O 0.97 0.43 -2.06; In -0.86 -2.38 0.57; O 1.32 1.86 1.27; Zn -2.12 0.08 1.60; Ga 1.52 -1.37 -1.86; O 2.65 -0.90 -0.42; O -0.63 2.73 -0.52; Ga -0.39 2.73 1.33; O -1.15 1.52 2.51; O 0.71 -2.90 -1.04; Zn 0.82 0.77 2.97; O -1.22 -1.57 2.64; Zn -1.70 2.33 -1.97", "imaginary_wavenumber_cm⁻¹": 205, "over_the_lowest_site_eV": {"r²SCAN": 1.03, "HSE06": 1.04, "DD-PBE0": 1.03, "HISS": 1.05, "HSE06, relaxed": 1.02}, "prefactor_from_r²SCAN's_lowest_site_THz": {"100 °C": 19.0, "200 °C": 22.0, "300 °C": 25.0, "400 °C": 27.0}, "share_of_the_network's_resistance_in_r²SCAN": {"100 °C": "2%", "400 °C": "6%"}}, {"step": "the proton turns on its O", "top": "a saddle", "sites": ["Ga2Zn2"], "H_moves_Å": 1.69, "film's_change": {"furthest_move": "O by 0.71 Å", "move_over_0.5_Å": "1 O"}, "hydrogen": [{"nearest_O_Å": 0.966, "next_O_Å": 2.17, "between_those_O_Å": 2.75, "nearest_O's_metals": "Ga at 1.87 Å (4 O), Zn at 1.95 Å (5 O)", "Bader_charge_e": 0.56}], "atoms_within_3.5_Å_of_the_moving_H_xyz": "H 0.00 0.00 0.00; O 0.71 -0.65 -0.01; O -0.29 1.14 1.82; O -1.45 1.16 -1.22; Ga 1.91 0.26 -1.12; Zn -0.15 -2.35 -0.45; Ga -1.20 -0.41 2.10; In -0.66 2.44 0.25; O 1.57 2.03 -0.66; Ga -2.65 -0.16 -0.75; O -1.95 -1.78 -1.28; O -1.29 -2.22 1.51; O -2.83 -0.13 1.18; O 1.36 0.37 -2.87", "imaginary_wavenumber_cm⁻¹": 376, "over_the_lowest_site_eV": {"r²SCAN": 1.13, "HSE06": 1.3, "DD-PBE0": 1.32, "HISS": 1.56, "HSE06, relaxed": 1.3}, "prefactor_from_r²SCAN's_lowest_site_THz": {"100 °C": 88.0, "200 °C": 84.0, "300 °C": 85.0, "400 °C": 88.0}, "share_of_the_network's_resistance_in_r²SCAN": {"100 °C": "0%", "400 °C": "2%"}, "sets_the_barrier_in": ["HSE06", "HSE06, relaxed"]}, {"step": "the proton moves to another O", "top": "a saddle", "sites": ["In2Ga", "Ga2Zn2"], "H_moves_Å": 1.33, "film's_change": {"furthest_move": "O by 0.52 Å", "move_over_0.5_Å": "1 O"}, "hydrogen": [{"nearest_O_Å": 1.217, "next_O_Å": 1.24, "between_those_O_Å": 2.43, "nearest_O's_metals": "Ga at 1.89 Å (4 O), Zn at 1.97 Å (5 O), Ga at 2.17 Å (5 O)", "Bader_charge_e": 0.6}], "atoms_within_3.5_Å_of_the_moving_H_xyz": "H 0.00 0.00 0.00; O 0.75 -0.69 0.67; O -0.85 0.80 -0.41; Ga -2.20 -0.47 0.01; Ga 2.26 0.01 -0.22; In -0.12 2.23 1.07; O -1.48 -2.05 -0.56; Zn 0.35 -2.57 0.26; Ga -0.39 -0.66 2.51; O 1.80 0.14 -2.02; O 2.07 1.82 0.16; O 0.22 1.06 2.73; O -2.23 -0.39 1.91; In -1.10 2.43 -2.15; O -0.76 -2.52 2.24", "imaginary_wavenumber_cm⁻¹": 826, "over_the_lowest_site_eV": {"r²SCAN": 1.07, "HSE06": 1.28, "DD-PBE0": 1.32, "HISS": 1.63, "HSE06, relaxed": 1.28}, "prefactor_from_r²SCAN's_lowest_site_THz": {"100 °C": 3000.0, "200 °C": 1400.0, "300 °C": 880.0, "400 °C": 650.0}, "share_of_the_network's_resistance_in_r²SCAN": {"100 °C": "0%", "400 °C": "0%"}, "sets_the_barrier_in": ["DD-PBE0"]}, {"step": "the proton moves to another O", "top": "a saddle", "sites": ["GaZn2", "In2Ga"], "H_moves_Å": 1.24, "film's_change": {"furthest_move": "Ga by 0.89 Å", "move_over_0.5_Å": "1 Ga", "bonds_broken": "1 Ga–O and 1 Zn–O", "bonds_made": "1 Ga–O"}, "hydrogen": [{"nearest_O_Å": 1.231, "next_O_Å": 1.23, "between_those_O_Å": 2.35, "nearest_O's_metals": "Ga at 1.98 Å (4 O), Zn at 1.99 Å (4 O), Zn at 2.00 Å (5 O)", "Bader_charge_e": 0.59}], "atoms_within_3.5_Å_of_the_moving_H_xyz": "H 0.00 0.00 0.00; O -0.67 -0.49 0.91; O 0.64 -0.23 -1.03; Ga -0.35 -1.83 -0.51; O 0.66 2.43 0.37; In 2.23 1.31 -0.63; Zn -2.61 -0.21 0.54; Zn 0.19 -0.23 2.68; O -1.73 1.20 -1.85; In -1.19 2.69 -0.47; O -2.02 -1.88 -1.21; In 0.08 0.65 -2.94; O 1.03 -2.95 -0.20; O 1.72 1.06 2.67; O 1.31 2.14 -2.32; O 3.34 -0.69 0.24; O -2.77 1.93 0.84", "imaginary_wavenumber_cm⁻¹": 1098, "over_the_lowest_site_eV": {"r²SCAN": 1.2, "HSE06": 1.34, "DD-PBE0": 1.37, "HISS": 1.59, "HSE06, relaxed": 1.34}, "prefactor_from_r²SCAN's_lowest_site_THz": {"100 °C": 4500.0, "200 °C": 1500.0, "300 °C": 810.0, "400 °C": 550.0}, "share_of_the_network's_resistance_in_r²SCAN": {"100 °C": "0%", "400 °C": "0%"}, "sets_the_barrier_in": ["HISS"]}], "long-range_barrier_eV": {"r²SCAN": 1.19, "HSE06": 1.3, "DD-PBE0": 1.32, "HISS": 1.59, "HSE06, relaxed": 1.3}, "its_range_across_methods": {"eV": 0.41, "percent_of_their_mean": 31}, "that_barrier_plus_the_lowest_site's_formation_energy_eV": {"r²SCAN": -0.2, "HSE06": -0.01, "DD-PBE0": 0.37, "HISS": 0.54, "HSE06, relaxed": 0.08}, "level_(+1/−1)_between_the_lowest_forms,_with_H⁻_alone_at_−1,_from_the_conduction_edge_eV": {"r²SCAN": 1.19, "HSE06": 1.06, "DD-PBE0": 0.69, "HISS": 0.69, "HSE06, relaxed": 0.98}, "that_level_with_the_lower_of_H⁻_and_a_hydroxyl_beside_two_trapped_electrons_eV": {"r²SCAN": 0.88, "HSE06": 0.76, "DD-PBE0": 0.41, "HISS": 0.44, "HSE06, relaxed": 0.68}, "methods_agree_on_that_one's_sign": true, "note_on_it": "In r²SCAN it rests on a shallow trap, whose electrons the band may take in a larger cell.", "diffusivity": {"100 °C": {"log10_of_D_in_cm²/s": {"r²SCAN": -16.8, "HSE06": -17.5, "DD-PBE0": -17.7, "HISS": -20.7, "HSE06, relaxed": -17.4}, "range_in_decades": 3.9, "log10_of_D_at_the_edge": "the same", "proton's_over_deuteron's_in_r²SCAN": 1.2}, "200 °C": {"log10_of_D_in_cm²/s": {"r²SCAN": -13.6, "HSE06": -14.1, "DD-PBE0": -14.3, "HISS": -16.5, "HSE06, relaxed": -14.0}, "range_in_decades": 2.9, "log10_of_D_at_the_edge": "the same", "proton's_over_deuteron's_in_r²SCAN": 1.2}, "300 °C": {"log10_of_D_in_cm²/s": {"r²SCAN": -11.6, "HSE06": -12.0, "DD-PBE0": -12.1, "HISS": -13.7, "HSE06, relaxed": -11.9}, "range_in_decades": 2.1, "log10_of_D_at_the_edge": "the same", "proton's_over_deuteron's_in_r²SCAN": 1.2}, "400 °C": {"log10_of_D_in_cm²/s": {"r²SCAN": -10.2, "HSE06": -10.5, "DD-PBE0": -10.6, "HISS": -11.8, "HSE06, relaxed": -10.4}, "range_in_decades": 1.6, "log10_of_D_at_the_edge": "the same", "proton's_over_deuteron's_in_r²SCAN": 1.2}}, "Arrhenius_fit_of_D": {"activation_energy_eV": {"r²SCAN": 1.1, "HSE06": 1.16, "DD-PBE0": 1.19, "HISS": 1.48, "HSE06, relaxed": 1.15}, "log10_of_D0_in_cm²/s": {"r²SCAN": -1.9, "HSE06": -1.7, "DD-PBE0": -1.6, "HISS": -0.7, "HSE06, relaxed": -1.8}}, "notes": ["The defect was undone at 68 minima of charge +1, and the film gained under 0.05 eV at each.", "The last stage ended with some hops still worth trying.", "At 1 of the converged sites and tops the run in relaxed HSE06 failed or moved away, so the HSE06 single point stands in, plus the others' mean change on relaxing."], "run_times": ["rough r²SCAN relaxations of a search, in our DFT code, 2 runs (174 atoms): 35 to 215 s each on 8 vCPUs (AMD EPYC, Intel Xeon).", "rough r²SCAN searches for saddles, from guesses or nudged elastic bands, with their descents, in our DFT code, 135 runs (175 atoms): 29 to 137 s each on one H200.", "rough r²SCAN relaxations of a search, in our DFT code, 72 runs (174 atoms): 7 to 19 s each on one H200.", "rough r²SCAN searches for saddles, from guesses or nudged elastic bands, with their descents, in our DFT code, 26 runs (175 atoms): 112 to 1,664 s each on 8 vCPUs (AMD EPYC, Intel Xeon).", "r²SCAN relaxation and single point, in our DFT code, 7 runs (175 atoms): 12 to 22 s each on one H200.", "single points in HSE06, DD-PBE0, HISS, with the search for lower states, in our DFT code, 19 runs (175 atoms): 37 to 59 s each on one H200.", "HSE06 relaxation and single point, in our DFT code, 7 runs (175 atoms): 22 to 45 s each on one H200.", "the whole cell's rough r²SCAN force constants, by finite differences, in our DFT code, 19 runs (175 atoms): 128 to 234 s each on one H200.", "r²SCAN saddle search and single point, in our DFT code, 12 runs (175 atoms): 13 to 28 s each on one H200.", "HSE06 saddle search and single point, in our DFT code, 12 runs (175 atoms): 28 to 65 s each on one H200.", "the molecule H₂ in each method, in our DFT code (2 atoms): 179 s on 8 vCPUs (AMD EPYC).", "r²SCAN relaxation and single point, in our DFT code (175 atoms): 403 s on 8 vCPUs (Intel Xeon).", "single points in HSE06, DD-PBE0, HISS, with the search for lower states, in our DFT code, 4 runs (175 atoms): 40 to 50 s each on one H100.", "HSE06 relaxation and single point, in our DFT code (175 atoms): 25 s on one H100.", "the whole cell's rough r²SCAN force constants, by finite differences, in our DFT code, 4 runs (175 atoms): 152 to 174 s each on one H100.", "r²SCAN saddle search and single point, in our DFT code, 3 runs (175 atoms): 221 to 420 s each on 8 vCPUs (AMD EPYC, Intel Xeon).", "HSE06 saddle search and single point, in our DFT code, 3 runs (175 atoms): 35 to 42 s each on one H100."]}